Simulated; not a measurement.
{"formula": "EuS", "space_group": "Fm-3m", "property": "optical response and colour of a metal", "method": {"name": "r²SCAN+rVV10", "program": "dft", "known_error": "In our tests on 21 metals, its reflectance near 633 nm missed the measured one by 4 percentage points in the median, but by 19 to 28 in copper, TiN and AuAl₂, and in an earlier test by 38 in VN."}, "notes": ["The spectrum is that of independent particles, without local fields or spin–orbit coupling. The free electrons' damping isn't calculated, but taken as 0.1 eV. The transitions between bands are smeared by 0.1 eV, and their lifetimes, which would smooth peaks and dips, are left out.", "A reflectance is a flat surface's at normal incidence, and the colour is that of its mirror reflection in daylight. They and ε are means over polarisations. The film is free-standing and has that mean ε, and the sunlight is AM1.5G. The sphere is far smaller than the wavelength, and a value for a range is a mean over photon energy. The dip is the lowest clear local minimum from 390 to 750 nm, and its place is only rough.", "These are the figures of the magnetic order that is given, and can change much with that order. The plasma energy and colour can be far off if the moments are false. r²SCAN+rVV10 misplaces the f levels of Eu, so the transitions from or to them are unreliable.", "The lowest plasmon is taken as the first energy at which ε₁ rises through zero with an ε₂ under 2, or under 5 if that zero is sharp. The strongest peak of energy loss can lie far higher. Over 8 eV ε₁ often grazes zero, so the plasmon can be many eV wide, and another zero could have counted. Its energy hasn't been tested against measurement.", "The remaining notes are on the crystal's structure and ground state.", "r²SCAN can make the volume of a compound of divalent Eu 5% too small."], "caution": "Some of these results are doubtful; see the notes after them.", "values": {"unscreened_plasma_energy_of_free_electrons_eV": 1.13, "lowest_plasmon_eV": 12.18, "interband_onset_eV": null, "reflectance_percent": {"450 nm": 15, "550 nm": 14, "633 nm": 14, "650 nm": 15}, "permittivity_at_633_nm": {"ε1": 2.8, "ε2": 2.7}, "dip_in_reflectance": {"wavelength_nm": 570, "reflectance_percent": 13}, "interband_ε2": {"0.5 eV": 11, "0.75 eV": 16, "1 eV": 9.9, "1.25 eV": 6.3, "1.5 eV": 4.6, "2 eV": 2.5, "3 eV": 1.6, "5 eV": 3.7}, "colour_CIELAB": {"L*": 44, "a*": 1, "b*": -2, "C*": 2}, "sunlight_absorbed_by_an_opaque_piece_percent": 76, "daylight_through_a_10_nm_film_percent": 78, "absorption_of_a_small_sphere_in_water_um2_per_um3": {"400 to 700 nm": 9.4, "700 to 1350 nm": 13}, "mean_interband_ε2_from_800_to_2500_nm": 9.4}, "structure": {"cell": {"a": 5.835}, "sites": [["Eu", "4a", 0, 0, 0], ["S", "4b", 0.5, 0.5, 0.5]], "relaxed_in": "r²SCAN+rVV10", "starting_structure": "a measured one from the Crystallography Open Database"}, "measured": ["The measured band gap is 1.64 eV, narrowing to 1.51 eV at 0 K, at an unstated temperature, by optical absorption, taken here to be of the form with space group Fm-3m (quoted by An et al., arXiv:1012.4026, 2010).", "The measured optical gap is 1.64 eV, at an unstated temperature, by optical absorption, taken here to be of the form with space group Fm-3m (quoted by An et al., arXiv:1012.4026, 2010).", "A measured gap includes the effects of vibrations and of spin–orbit coupling, which usually narrow it, and an optical one is lower again by the exciton's binding. Where the gap is indirect, a value that isn't said to be direct or indirect may be the lowest direct gap.", "A measured optical gap includes the effect of vibrations, which usually narrow it, by as much as 1 eV in the widest gaps. The exciton's binding lowers it too, and only some calculations include that. It can lie above a calculated one where the gap is indirect or forbidden, or where it is read from a Tauc plot, which depends on the kind of transition that is assumed."], "ground_state": {"method": "r²SCAN+rVV10", "program": "dft", "energy_above_hull_meV_per_atom": 0, "magnetic_order": "ferromagnetic"}, "notes_on_the_results": {"notes": ["A gap has been measured in this crystal, though the bands that are used here have none. So it may really be no metal, and the results hold only for the calculated state.", "The mean ε₁ first rises through zero at 0.36 eV, but with an ε₂ of 19 that is too damped to count as a plasmon. The lowest zero that is sharp, or has little loss, is the plasmon at 12.18 eV.", "Up to 8 eV, the mean ε₂ of the transitions between bands has a local peak of 16 at 0.8 eV. It is already over 1 at 0.3 eV, the lowest energy that is looked at, so no onset is given. A clear window, in which it stays under 1 just above the plasmon, is looked for only where the plasmon lies under 5 eV.", "Between 0.5 and 5 eV, a small sphere of it in water absorbs with its most prominent peak at 1.56 eV, where its cross-section for each volume is 15 μm² per μm³ and ε is 1.9 + 4.3i. By 5 eV that cross-section has risen further, to 23. The sphere's plasmon needs ε₁ near −3.5 and a small ε₂.", "The remaining notes are on the crystal's structure and ground state.", "Its volume ends 7% smaller than in the measured structure from which it began, which is beyond the usual error.", "r²SCAN puts europium's filled 4f states too high, which often closes a gap, and then makes its magnetic order unreliable. In that functional the crystal's electrons nearly fill whole bands, so the real one may well be a semiconductor.", "r²SCAN+rVV10 can choose the wrong magnetic order in a metal."]}, "run_times": {"this_property": ["r²SCAN+rVV10 single point with independent-particle optics (2 atoms, 16×16×16 k-mesh, 27 empty bands, spin-polarised): 3.5 min on 4 vCPUs (AMD EPYC)."]}}